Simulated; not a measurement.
{"formula": "Ca2SiO4", "space_group": "P2_1/c", "property": "vacancy", "of": {"defect": "Ca vacancy", "site": ["Ca", "4e", 0.2952, 0.6562, 0.5688], "charge": 0}, "method": {"name": "r²SCAN supercell, relaxed in a fixed cell", "program": "dft", "known_error": "In 25 pure metals the vacancy's energy was 0.3 eV from the measured one on average and up to 1.1 eV off, and five vacancies other than O's in compounds with a gap were 0.2 to 1.1 eV too low; no alloy or metallic compound was checked, and of magnetic compounds only two oxides, whose O vacancies were 0.3 and 0.9 eV too high."}, "notes": ["Those differ slightly, which adds to the error of any difference between the runs, and can by itself fail a check.", "It is in a supercell of 112 atoms that repeats every 11.5 Å.", "In the compound the chemical potential of Ca is at most its element's, and wherever it is lower, the vacancy costs less by as much.", "Only the neutral defect was calculated, though in a crystal with a gap a charged one may cost less.", "An element's sites are numbered in the order in which the structure lists them.", "The remaining notes are on the crystal's structure and ground state.", "A real form can lie above another if it is made at high pressure or temperature. DFT can also misrank two forms, as r²SCAN puts rutile above anatase, and hcp Co above bcc.", "The gap in r²SCAN is typically 20 to 30% too narrow, by our tests."], "caution": "Some of these results are doubtful; see the notes after them.", "structure": {"cell": {"a": 5.505, "b": 6.738, "c": 10.387, "beta": 117.03}, "sites": [["Ca", "4e", 0.017, 0.0023, 0.2985], ["Ca", "4e", 0.2952, 0.6562, 0.5688], ["Si", "4e", 0.3494, 0.2184, 0.5817], ["O", "4e", 0.1499, 0.1679, 0.1375], ["O", "4e", 0.2752, 0.1704, 0.9271], ["O", "4e", 0.2755, 0.5138, 0.0583], ["O", "4e", 0.3287, 0.7501, 0.3066]], "relaxed_in": "r²SCAN", "starting_structure": "a measured one from the Crystallography Open Database"}, "values": {"formation_energy_with_its_atom_put_in_its_element_eV": 9.26, "the_same_with_no_atom_moved_eV": 10.67, "element_as": "fcc Ca (space group Fm-3m)", "change_of_net_moment_muB": 0.0}, "ground_state": {"method": "r²SCAN", "program": "dft", "energy_above_hull_meV_per_atom": 14, "magnetic_order": "none"}, "notes_on_the_results": {"notes": ["Of the sites that DFT relaxed, the cheapest is Ca2.", "Relaxing moves the nearest atoms: 6 O by 0.03 to 0.36 Å outwards. The distances that shorten by 0.4 Å or more, to under 3.6 Å, are 1 Ca–O from 2.88 to 2.46 Å and 1 O–O from 2.71 to 2.31 Å.", "Some of its spins oppose each other, with up to 0.5 μB on one atom. The crystal's gap in r²SCAN is 5.64 eV, and the vacancy leaves 2.0 empty states in it, about 0.6 eV above the valence band.", "Many real oxides, nitrides and halides trap a hole on one or two anions beside a cation's vacancy, and a functional without exact exchange tends to spread it. So such a vacancy's empty levels may lie much deeper in the gap, and nothing here shows that it is a shallow acceptor.", "A learned potential (PET-OMat) gave DFT its first guesses, and found no other low minimum by pushing the atoms around this vacancy. From the undistorted crystal, DFT reached the same energy. Eight further starting structures for DFT had a new bond between two of the vacancy's anions. Those gave no clearly lower form. Also relaxed: Ca1 from a starting structure with bonded anions, 0.62 eV higher (its largest move is O's 0.69 Å and its shortest new contact is O–O at 1.49 Å); Ca1 from its first guess, 0.72 eV higher (its largest move is O's 0.31 Å); Ca2 from a starting structure with bonded anions, 1.55 eV higher (its largest move is O's 1.03 Å and its shortest new contact is O–O at 1.53 Å); Ca1 from a starting structure with bonded anions, 2.32 eV higher; Ca2 from a starting structure with bonded anions, 2.35 eV higher.", "The remaining notes are on the crystal's structure and ground state.", "The crystal lies 14 meV per atom above another structure of this formula, a measured one (COD 9014595) in space group Pnma."]}, "run_times": {"this_property": ["The learned potential PET-OMat, relaxations of a supercell with a vacancy (111 atoms, 2 defect positions): 3.5 min on 16 vCPUs (AMD EPYC).", "r²SCAN relaxation in a fixed cell, 21 runs (4 k-points): from 34 s (112 atoms, 5 steps) to 3.2 min (111 atoms, spin-polarised, 12 steps) on 16 vCPUs (AMD EPYC), summing to 33 min.", "r²SCAN single point, 30 runs: from 12 s (28 atoms, 64 k-points) to 3.0 min (111 atoms, 16 k-points, spin-polarised) on 16 vCPUs (AMD EPYC), summing to 30 min.", "r²SCAN single point (28 atoms, 16 k-points): 12 s on 4 vCPUs (AMD EPYC).", "r²SCAN single point, 8 runs (111 atoms, 4 k-points, spin-polarised): 2.9 to 5.2 min each on 16 vCPUs (AMD EPYC), summing to 29 min.", "Together these used 26 vCPU-hours.", "Its runs, timed or not, include those on the perfect crystal, but not any shared ones behind its element's energy."]}}